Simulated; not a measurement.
{"formula": "WMnPt14", "space_group": "P4/mmm", "property": "Bader charges", "method": {"name": "r²SCAN, with Bader's analysis of the density", "program": "our DFT code", "known_error": "In our tests on over 100 crystals, our DFT code's and VASP's mean charges of an element differed by 0.01 e in the median, and by about 0.3 e at most, in perchlorates, where our DFT code's match a calculation with all the electrons."}, "notes": ["Sites are numbered by element in the order of the structure's list, and are given only where an element's atoms differ by 0.05 e or more.", "A Bader charge is not an oxidation state: in a salt it's usually smaller, and in an alloy it also counts how the atoms share the space.", "Our own script averages the atoms' charges, and gives any maximum of the density on a bond between two like atoms of a non-metal or metalloid to those atoms.", "Electrons between the atoms, as in an electride, count as an atom's unless the density has a maximum there.", "The values leave out spin–orbit coupling.", "The remaining notes are on the crystal's structure and ground state.", "r²SCAN can give a metal moments that are too large, or that the real one lacks, and can choose the wrong order."], "values": {"mean_charges_e": {"W": 1.48, "Mn": 1.13, "Pt": -0.19}, "charges_of_unlike_sites_e": {"Pt1": -0.02, "Pt2": -0.13, "Pt3": -0.05, "Pt4": -0.33, "Pt5": -0.21}, "mean_basin_volumes_Å3": {"W": 12.2, "Mn": 9.4, "Pt": 15.8}}, "structure": {"cell": {"a": 5.547, "c": 7.902}, "sites": [["W", "1a", 0, 0, 0], ["Mn", "1c", 0.5, 0.5, 0], ["Pt", "1b", 0, 0, 0.5], ["Pt", "1d", 0.5, 0.5, 0.5], ["Pt", "2e", 0, 0.5, 0.5], ["Pt", "2f", 0, 0.5, 0], ["Pt", "8r", 0.2484, 0.2484, 0.2421]], "relaxed_in": "r²SCAN", "starting_structure": "a calculated one from the Alexandria database"}, "ground_state": {"method": "r²SCAN", "program": "our DFT code", "energy_above_hull_meV_per_atom": 22, "magnetic_order": "antiferromagnetic"}, "run_times": {"this_property": ["Our DFT code, r²SCAN single point with Bader charges (32 atoms, 432 k-points, spin-polarised): 5.5 min on 16 vCPUs (Intel Xeon)."]}}